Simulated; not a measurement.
{"formula": "SrMn7N10", "space_group": "Pc", "property": "relaxed structure and formation energy", "method": {"name": "r²SCAN", "program": "dft", "known_error": "On magnetic metals in our tests, it missed measured formation enthalpies by 0.08 eV per atom and volumes by 2% on average. Its competing phases and elements may have used any of our builds. Put on one zero, their energies agreed within 0.13 meV per atom in nine of ten, but about one magnetic run in fifty ended in another state."}, "notes": ["DFT took every step of the relaxation. No distortion of lower symmetry was looked for, except any that an order of spins or orbitals brings, so the crystal may be unstable against one.", "The hull is built from a list of measured and predicted phases of these elements, in the same method. Most of those were relaxed by a learned potential and then loosely by DFT, which in a few left the potential's cell as it was.", "In our tests the cohesive energies of 22 transition metals missed by 0.4 eV per atom on average, and a compound carries its elements' errors in proportion.", "A label such as Mn1 counts that element's sites, in the structure's order.", "The formation energy is relative to fcc Sr (ferromagnetic in r²SCAN, unlike the real metal; the moments lower that metal by about 8 meV per Sr atom), antiferromagnetic δ-Mn (lower in r²SCAN than its usual form) and N₂ molecules.", "r²SCAN can give a metal moments that are too large, or that the real one lacks, and can choose the wrong order."], "caution": "Some of these results are doubtful; see the notes after them.", "values": {"formation_energy_eV_per_atom": -0.304, "energy_above_hull_meV_per_atom": 276, "cohesive_energy_eV_per_atom": 4.32, "band_gap_eV": 0.0, "states_at_fermi_level_per_eV_per_atom": 0.17, "unenhanced_sommerfeld_coefficient_mJ_per_K2_per_mol_of_atoms": 0.4, "density_g_per_cm3": 4.2, "volume_Å3_per_atom": 13.46, "magnetic_order": "antiferromagnetic", "kind_of_order_is_decided_in_this_method": true, "net_moment_μB_per_formula_unit": 0.0, "dimensions_of_bonding": 3, "is_polar": true, "nearest_neighbours_Å": {"Mn–N": 1.72, "Sr–N": 2.63}, "neighbours": {"Sr": "7 N (5 at 2.63 to 2.82 and 2 at 3.27 to 3.37 Å) and 3 Mn (1 at 3.31, 1 at 3.34 and 1 at 3.41 Å) [1 more N at 3.63 Å]", "Mn1": "4 N at 1.76 to 1.86 Å and 5 Mn at 2.99 to 3.14 Å [MnN₄ tetrahedron, angles 98 to 124°]", "Mn2 and Mn6": "4 N at 1.78 to 1.86 Å and 6 Mn at 2.83 to 3.23 Å [MnN₄ tetrahedron, angles 102 to 119°]", "Mn3": "4 N at 1.76 to 1.88 Å and 3 Mn (1 at 2.57, 1 at 3.06 and 1 at 3.09 Å) [MnN₄, with angles of 89 to 125°]", "Mn4": "4 N (2 at 1.84, 1 at 1.85 and 1 at 1.88 Å) and 6 Mn at 2.95 to 3.23 Å [MnN₄ tetrahedron, angles 105 to 123°]", "Mn5": "4 N at 1.72 to 1.82 Å and 3 Mn (1 at 2.57, 1 at 3.06 and 1 at 3.11 Å) [MnN₄ tetrahedron, angles 93 to 119°]", "Mn7": "4 N (1 at 1.76, 1 at 1.81 and 2 at 1.83 Å) and 2 Mn at 2.83 and 3.00 Å [MnN₄, with angles of 99 to 122°]", "N1, N4 and N7": "3 Mn at 1.81 to 1.88 Å and 1 Sr at 2.63 to 2.82 Å", "N2": "2 Mn at 1.76 Å (147° apart) and 2 Sr at 2.78 and 3.27 Å", "N3, N5, N8 and N10": "3 Mn at 1.78 to 1.85 Å", "N6": "3 Mn (1 at 1.78, 1 at 1.85 and 1 at 1.88 Å) and 1 Sr at 3.37 Å", "N9": "2 Mn at 1.72 and 1.76 Å (142° apart) and 1 Sr at 2.77 Å"}, "lowest_mixture_of_other_formulas": [{"formula": "MnN", "space_group": "Fm-3m", "share_of_atoms": 0.722, "formation_energy_eV_per_atom": -0.587, "structure_is_from": "the Materials Project"}, {"formula": "Sr2MnN3", "space_group": "P-1", "share_of_atoms": 0.167, "formation_energy_eV_per_atom": -0.923, "structure_is_by_analogy": true}, {"formula": "N2", "space_group": "Pa-3", "share_of_atoms": 0.111, "formation_energy_eV_per_atom": -0.016, "structure_is_from": "the Materials Project"}], "energy_above_that_mixture_meV_per_atom": 276}, "structure": {"cell": {"a": 6.961, "b": 7.216, "c": 10.148, "beta": 108.04}, "sites": [["Sr", "2a", -0.0321, 0.0084, -0.0512], ["Mn", "2a", 0.0484, 0.3753, 0.2957], ["Mn", "2a", 0.2219, 0.3682, 0.6209], ["Mn", "2a", 0.3609, -0.0234, 0.7838], ["Mn", "2a", 0.4081, 0.3689, 0.934], ["Mn", "2a", 0.5398, 0.0269, 0.5994], ["Mn", "2a", 0.6001, 0.3637, 0.2368], ["Mn", "2a", 0.796, 0.3855, 0.5443], ["N", "2a", -0.004, 0.3547, 0.4637], ["N", "2a", 0.144, 0.1589, 0.2674], ["N", "2a", 0.1746, 0.4055, 0.7882], ["N", "2a", 0.3237, 0.1337, 0.6317], ["N", "2a", 0.3745, 0.444, 0.099], ["N", "2a", 0.4394, 0.1096, 0.9477], ["N", "2a", 0.6012, 0.11, 0.258], ["N", "2a", 0.5959, 0.525, 0.8991], ["N", "2a", 0.7398, 0.1629, 0.5941], ["N", "2a", 0.8041, 0.4297, 0.1691]], "relaxed_in": "r²SCAN", "before_relaxation": {"source": "a calculated one from the Materials Project", "space_group": "Pc", "cell": {"a": 6.958, "b": 6.838, "c": 10.085, "beta": 104.22}, "sites": [["Sr", "2a", 0, 0.0345, 0], ["Mn", "2a", 0.0309, 0.3488, 0.3032], ["Mn", "2a", 0.2156, 0.386, 0.6415], ["Mn", "2a", 0.353, 0.0083, 0.7834], ["Mn", "2a", 0.4263, 0.3753, 0.9242], ["Mn", "2a", 0.5387, 0.0202, 0.6037], ["Mn", "2a", 0.5902, 0.3882, 0.2201], ["Mn", "2a", 0.7968, 0.405, 0.5397], ["N", "2a", 0.0198, 0.3657, 0.4815], ["N", "2a", 0.1348, 0.1215, 0.2747], ["N", "2a", 0.2001, 0.4599, 0.815], ["N", "2a", 0.3374, 0.1602, 0.6343], ["N", "2a", 0.3745, 0.4573, 0.0815], ["N", "2a", 0.4488, 0.1153, 0.9491], ["N", "2a", 0.5493, 0.1404, 0.2504], ["N", "2a", 0.6354, 0.4944, 0.8847], ["N", "2a", 0.7285, 0.1731, 0.5881], ["N", "2a", 0.8206, 0.4098, 0.1691]]}}, "notes_on_the_results": {"notes": ["The states at the Fermi level are averaged over about 0.1 eV. Its bands overlap so little that this average may be what gives it most of them, so they and the Sommerfeld coefficient are only rough.", "The crystal's relaxation moved far from the starting structure.", "Through its 7 N, Sr shares edges with 6 Mn, and corners with 2 Sr and 6 Mn. Through its 4 N, each Mn shares edges with 0 to 2 Sr and 0 to 1 Mn, and corners with 0 to 2 Sr and 5 to 8 Mn (Mn–N–Mn 100 to 147°).", "Started from a learned potential's guess instead, DFT ends with 10 of the 36 atoms over 0.15 Å from the places that are given, by up to 0.39 Å for Sr, in a cell that is strained by up to 3%, and with other spins. That is 152 meV higher for all 36 atoms together, though on another k-mesh.", "No other structure of this formula was found to lie lower.", "Any gap is under 0.05 eV, as the valence and conduction bands touch or nearly do. They are at most 0.03 eV apart.", "Its bands, in r²SCAN, touch or overlap only slightly, and that functional can close a real gap."]}, "run_times": {"relaxation_and_ground_state": ["The learned potential PET-OMat, first guess at the structure, which DFT may not use (36 atoms): 14 s on 4 vCPUs (AMD EPYC).", "r²SCAN single point (36 atoms, 24 k-points, spin-polarised): 5.5 min on 16 vCPUs (AMD EPYC).", "r²SCAN relaxation, 22 runs: from 77 s (36 atoms, 36 k-points, spin-polarised, 8 steps) to 15 min (36 atoms, 90 k-points, spin-polarised, 33 steps) on 16 vCPUs, summing to 1.7 h.", "r²SCAN single point, 142 runs: from 20 s (36 atoms, 90 k-points, light settings) to 6.7 min (72 atoms, 45 k-points, spin-polarised, light settings) on 16 vCPUs, summing to 3.8 h.", "r²SCAN single point with band energies, 3 runs (72 atoms, 96 k-points, spin-polarised): from 2.4 min (bands at 15 k-points) to 6.7 min (bands at 108 k-points) on 16 vCPUs (AMD EPYC), summing to 13 min.", "Together these used 92 vCPU-hours."]}}